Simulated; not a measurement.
{"formula": "LaAg7Zn5", "space_group": "Imm2", "property": "relaxed structure and formation energy", "method": {"name": "r²SCAN", "program": "dft", "known_error": "On alloys and other crystals with few anions or none in our tests, it missed measured formation enthalpies by 0.05 eV per atom and volumes by 1.5% on average. Its competing phases and elements may have used any of our builds. Put on one zero, their energies agreed within 0.13 meV per atom in nine of ten, but about one magnetic run in fifty ended in another state."}, "notes": ["A learned potential took the relaxation's first steps, and DFT finished it. No distortion of lower symmetry was looked for, except any that an order of spins or orbitals brings, so the crystal may be unstable against one.", "The hull is built from a list of measured and predicted phases of these elements, in the same method. Most of those were relaxed by a learned potential and then loosely by DFT, which in a few left the potential's cell as it was.", "In our tests the cohesive energies of 22 transition metals missed by 0.4 eV per atom on average, and a compound carries its elements' errors in proportion.", "The states at the Fermi level are averaged over about 0.1 eV.", "A label such as Ag1 counts that element's sites, in the structure's order.", "The formation energy is relative to double hcp La, fcc Ag and hcp Zn.", "Our list of phases has no other structure of this formula, so none was compared."], "structure": {"cell": {"a": 5.162, "b": 9.366, "c": 9.387}, "sites": [["La", "2a", 0, 0, 0], ["Ag", "2a", 0, 0, 0.3473], ["Ag", "2a", 0, 0, 0.6474], ["Ag", "2b", 0, 0.5, 0.28], ["Ag", "4d", 0, 0.2854, 0.5058], ["Ag", "4d", 0, 0.3514, 0.0015], ["Zn", "2b", 0, 0.5, 0.7295], ["Zn", "8e", 0.2502, 0.2527, 0.7539]], "relaxed_in": "r²SCAN", "before_relaxation": {"source": "a calculated one from the Alexandria database", "space_group": "Imm2", "cell": {"a": 5.279, "b": 9.423, "c": 9.449}, "sites": [["La", "2a", 0, 0, 0], ["Ag", "2a", 0, 0, 0.345], ["Ag", "2a", 0, 0, 0.6492], ["Ag", "2b", 0, 0.5, 0.2811], ["Ag", "4d", 0, 0.2872, 0.5059], ["Ag", "4d", 0, 0.3491, 0.0018], ["Zn", "2b", 0, 0.5, 0.7246], ["Zn", "8e", 0.2497, 0.2519, 0.7543]]}}, "values": {"formation_energy_eV_per_atom": -0.167, "energy_above_hull_meV_per_atom": 5, "cohesive_energy_eV_per_atom": 2.58, "band_gap_eV": 0.0, "states_at_fermi_level_per_eV_per_atom": 0.38, "unenhanced_sommerfeld_coefficient_mJ_per_K2_per_mol_of_atoms": 0.89, "density_g_per_cm3": 8.93, "volume_Å3_per_atom": 17.46, "magnetic_order": "none", "dimensions_of_bonding": 3, "is_polar": true, "nearest_neighbours_Å": {"Zn–Zn": 2.58, "Ag–Zn": 2.68, "Ag–Ag": 2.78, "La–Ag": 3.26}, "neighbours": {"La": "10 Ag at 3.26 to 3.31 Å and 10 Zn (2 at 3.36, 4 at 3.55 and 4 at 3.57 Å)", "Ag1": "6 Zn (4 at 2.79 and 2 at 2.81 Å), 7 Ag (1 at 2.82, 2 at 3.06 and 4 at 3.27 Å) and 1 La at 3.26 Å", "Ag2": "9 Ag at 2.82 to 3.24 Å, 4 Zn at 2.88 Å and 1 La at 3.31 Å", "Ag3": "4 Zn at 2.71 Å, 6 Ag (2 at 2.87, 2 at 2.92 and 2 at 2.96 Å) and 2 La at 3.31 Å [distorted icosahedron]", "Ag4": "5 Zn (2 at 2.68, 2 at 2.72 and 1 at 2.91 Å), 5 Ag at 2.88 to 3.06 Å and 2 La at 3.27 Å [distorted icosahedron]", "Ag5": "8 Ag at 2.78 to 3.27 Å, 5 Zn (2 at 2.82, 2 at 2.87 and 1 at 2.91 Å) and 1 La at 3.29 Å", "Zn1": "4 Zn at 2.66 Å, 6 Ag (2 at 2.81 and 4 at 2.91 Å) and 2 La at 3.36 Å [distorted icosahedron]", "Zn2": "3 Zn (2 at 2.58 and 1 at 2.66 Å), 7 Ag at 2.68 to 2.88 Å and 2 La at 3.55 and 3.57 Å [icosahedron]"}, "lowest_mixture_of_other_formulas": [{"formula": "LaAg8Zn4", "space_group": "I4/mmm", "share_of_atoms": 0.714, "formation_energy_eV_per_atom": -0.158, "structure_is_from": "OQMD"}, {"formula": "La2Ag2Zn15", "space_group": "R-3m", "share_of_atoms": 0.209, "formation_energy_eV_per_atom": -0.282, "structure_is_from": "Alexandria"}, {"formula": "Ag", "share_of_atoms": 0.077}], "energy_above_that_mixture_meV_per_atom": 5}, "notes_on_the_results": {"notes": ["The relaxed crystal is itself among the listed phases, one from Alexandria.", "No lower state came from starting with parallel spins."]}, "run_times": {"relaxation_and_ground_state": ["The learned potential PET-MAD, first guess at the structure, which DFT may not use (13 atoms): 10 s on 4 vCPUs (AMD EPYC).", "r²SCAN single point, 4 runs (13 atoms): from 23 s (160 k-points, light settings) to 44 s (160 k-points, spin-polarised, light settings) on 4 vCPUs (AMD EPYC), summing to 2.1 min.", "r²SCAN single point (13 atoms, 384 k-points): 15 s on 16 vCPUs (AMD EPYC).", "r²SCAN relaxation, 2 runs (13 atoms): 14 s (160 k-points, 5 steps) and 30 s (384 k-points, 4 steps) on 16 vCPUs (AMD EPYC).", "r²SCAN single point with band energies (13 atoms, 180 k-points, bands at 204 k-points): 28 s on 16 vCPUs (AMD EPYC).", "Together these used 32 vCPU-minutes."]}}